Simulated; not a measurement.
{"formula": "CeS", "space_group": "Fm-3m", "property": "relaxed structure and ground state", "method": {"name": "PBE", "program": "VASP 6.6.1", "in_general": "The crystal is relaxed with density functional theory in VASP, a plane-wave PAW code, using PBE, a GGA functional, with spin. DFT starts from a learned potential's guess (PET-MAD or PET-OMat) where that lies near the starting structure, and from the starting structure too where the guess goes far. A few collinear magnetic orders are tried wherever a moment survives, and the relaxation keeps the starting symmetry unless such an order lowers it. All this is at 0 K, for perfectly ordered crystals, without zero-point energy, spin–orbit coupling, a Hubbard U or long-range dispersion forces. VASP gives the energies, forces and stresses, and our own optimiser moves the atoms and the cell, with the stress corrected for the finite cutoff."}, "notes": ["Ce's 4f electrons are in the valence. Functionals often place such levels poorly, and we haven't tested PBE on them."], "structure": {"cell": {"a": 5.688}, "sites": [["Ce", "4a", 0, 0, 0], ["S", "4b", 0.5, 0.5, 0.5]], "relaxed_in": "PBE", "starting_structure": "a measured one from the Crystallography Open Database", "before_relaxation": {"space_group": "Fm-3m", "cell": {"a": 5.778}, "sites": [["Ce", "4a", 0, 0, 0], ["S", "4b", 0.5, 0.5, 0.5]]}}, "values": {"volume_Å3_per_atom": 23.0, "density_g_per_cm3": 6.22, "formation_energy_eV_per_atom": -2.05, "band_gap_eV": 0.0, "magnetic_order": "none"}, "measured": ["Measured at an unlisted temperature: a = 5.778 Å (Wyckoff, Crystal Structures, volume 1, 1963; COD 9008614). The relaxed volume is 4.6% smaller."], "notes_on_the_results": {"notes": ["Relaxed CeS: space group Fm-3m, 2 atoms in the primitive cell, 23.00 Å³ per atom, 6.22 g/cm³", "Neighbours: Ce has 6 S at 2.84 Å [CeS₆ octahedron]. S has 6 Ce at 2.84 Å.", "Formation energy: −2.050 eV per atom, from fcc Ce (space group Fm-3m) and orthorhombic S₈ (space group Fddd).", "Magnetism: no moments. No lower state came from starting with parallel spins. The first, coarse run had moments, which died in the relaxation.", "Band gap (PBE): none, so it is a metal. The density of states at the Fermi level, averaged over about 0.1 eV, is 1.83 per eV per atom."]}, "run_times": {"this_calculation": ["VASP, PBE single point, 3 runs (2 atoms, light settings): from 6 s (1,024 k-points) to 14 s (1,024 k-points, spin-polarised) on 16 vCPUs, summing to 28 s.", "The learned potential PET-OMat, finite-difference Hessian to precondition DFT's relaxation, 3 runs (2 atoms): 10 to 12 s each on 4 vCPUs (AMD EPYC), summing to 33 s.", "VASP, PBE relaxation, 3 runs (2 atoms): from 11 s (13×13×13 k-mesh, 1 step) to 31 s (1,024 k-points, spin-polarised, 2 steps) on 16 vCPUs, summing to 68 s.", "VASP, PBE single point with band energies (2 atoms, 1,024 k-points, bands at 96 k-points): 15 s on 16 vCPUs (AMD EPYC).", "Together these used 32 vCPU-minutes."]}}